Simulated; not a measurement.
{"formula": "SmPO4", "space_group": "P2_1/c", "property": "lattice thermal conductivity", "of": {"temperature_K": 600}, "method": {"name": "the phonons' Boltzmann equation with three-phonon, four-phonon and isotope scattering, and wave-like tunnelling between branches, on forces from r²SCAN", "program": "Our DFT code, phono3py 4.13 and FourPhonon 1.3, with our own scripts for the force constants", "known_error": "In our test of r²SCAN near 300 K on 44 crystals that are bonded in three dimensions, it lay typically 13% above single crystals' measured values and 50% above polycrystals', and one in ten was off by a factor of 2."}, "notes": ["The conductivity is a mean over directions, for the perfect lattice as it is at 0 K, whether or not that survives to this temperature.", "The force constants were fitted to the forces in 70 randomly displaced supercells, with Born charges found by perturbation theory in our DFT code with r²SCAN.", "The strongest bonds set the cubic forces' share, which says little of a loosely held atom.", "The carriers' medians are weighted by the heat that each mode carries, and that of the free path needn't be the product of the other two. These medians follow whichever modes still carry the heat, so more scattering can raise them.", "Branches are counted from the lowest at each wavevector.", "The phonons' mesh has 245 wavevectors, and a listed mode's share of the heat is that of all its equivalent wavevectors together. The modes nearest Γ also stand for the longer waves that the mesh misses, so their shares, and those of the lowest frequencies, depend on the mesh.", "Tunnelling between branches is in the conductivity, and is left out of the shares of the heat and of the medians.", "The 4f levels of Sm, which scatter phonons and hold heat in a real crystal, are left out.", "Wavevectors q are in the reciprocal axes of the conventional cell.", "Our tests of these vibrations against measurement had no crystal with a partly filled 4f shell in the core.", "The remaining notes are on the crystal's structure and ground state.", "Sm is calculated as trivalent, with its 4f electrons held in the core, so their moment and levels are left out. Its PAW file is pslibrary's, regenerated with an added f projector that was set by agreement with VASP.", "Sm's empty 4f level may really lie below the conduction band, and narrow the gap.", "The gap in r²SCAN is usually too narrow, unless a real 4f level lies inside it."], "values": {"conductivity_W_per_m_K": 2.0, "conductivity_by_axis_W_per_m_K": {"a": 2.3, "b": 1.9, "c": 2.1}, "principal_conductivities_W_per_m_K": [1.8, 1.9, 2.3], "isotopically_pure_conductivity_W_per_m_K": 2.0, "conductivity_in_100_nm_grains_W_per_m_K": 1.8, "conductivity_by_axis_within_one_100_nm_grain_W_per_m_K": {"a": 2.0, "b": 1.7, "c": 1.9}, "frequency_below_which_heat_is_carried_in_100_nm_grains_cm-1": {"50%": 70, "90%": 547}, "percent_of_heat_by_the_lowest_three_branches_in_100_nm_grains": 63, "lattice_thermal_diffusivity_mm2_per_s": 0.66, "isochoric_heat_capacity_MJ_per_m3_K": 3.03, "heat_carriers": {"median_free_path_nm": 8.8, "median_speed_km_per_s": 2.8, "median_lifetime_ps": 2.9, "percent_of_heat_capacity_that_carries_half_the_heat": 0.73}, "frequency_below_which_heat_is_carried_cm-1": {"50%": 64, "90%": 472}, "percent_of_heat_by_frequency_cm-1": {"0 to 100": 72, "100 to 200": 12, "200 to 300": 5, "300 to 400": 1, "400 to 500": 1, "500 to 600": 3, "600 to 700": 2, "over 700": 5}, "percent_of_heat_by_branch": {"1": 27, "2": 21, "3": 20, "4": 2, "5": 2, "6": 1, "7 to 72": 26}, "modes_that_carry_the_most_heat": [{"branch": 3, "at": "q = (1/7, 0, 0)", "equivalent_wavevectors": 2, "frequency_cm-1": 56, "speed_km_per_s": 5.7, "lifetime_ps": 5.7, "percent_of_heat": 2.9}, {"branch": 3, "at": "q = (1/7, 1/7, 0)", "equivalent_wavevectors": 4, "frequency_cm-1": 64, "speed_km_per_s": 5.0, "lifetime_ps": 4.5, "percent_of_heat": 2.8}, {"branch": 1, "at": "q = (0, 1/7, 0)", "equivalent_wavevectors": 2, "frequency_cm-1": 19, "speed_km_per_s": 2.8, "lifetime_ps": 32, "percent_of_heat": 2.8}, {"branch": 3, "at": "q = (0, 1/7, 0)", "equivalent_wavevectors": 2, "frequency_cm-1": 45, "speed_km_per_s": 6.3, "lifetime_ps": 6.1, "percent_of_heat": 2.7}, {"branch": 3, "at": "q = (1/7, 0, −1/5)", "equivalent_wavevectors": 2, "frequency_cm-1": 56, "speed_km_per_s": 6.0, "lifetime_ps": 4.8, "percent_of_heat": 2.6}, {"branch": 3, "at": "q = (1/7, 1/7, −1/5)", "equivalent_wavevectors": 4, "frequency_cm-1": 70, "speed_km_per_s": 5.5, "lifetime_ps": 3.5, "percent_of_heat": 2.6}, {"branch": 1, "at": "q = (0, 1/7, 1/5)", "equivalent_wavevectors": 4, "frequency_cm-1": 36, "speed_km_per_s": 2.8, "lifetime_ps": 12, "percent_of_heat": 2.5}, {"branch": 1, "at": "q = (0, 0, 1/5)", "equivalent_wavevectors": 2, "frequency_cm-1": 31, "speed_km_per_s": 2.8, "lifetime_ps": 19, "percent_of_heat": 2.4}], "heat_capacity_weighted_anharmonic_linewidth_percent_of_frequency": 3.7, "cubic_forces_at_classical_thermal_displacements_percent_of_harmonic": 18, "four_phonon_percent_of_heat_carrying_phonons_scattering": 15, "tunnelling_percent_of_conductivity": 25}, "structure": {"cell": {"a": 6.35, "b": 6.899, "c": 8.049, "beta": 126.07}, "sites": [["Sm", "4e", 0.1846, 0.1559, 0.2824], ["P", "4e", 0.3104, 0.6615, 0.1975], ["O", "4e", 0.1183, 0.6656, 0.6174], ["O", "4e", 0.1878, 0.5034, 0.2501], ["O", "4e", 0.3396, 0.6025, 0.0277], ["O", "4e", 0.4097, 0.2109, 0.1223]], "relaxed_in": "r²SCAN", "starting_structure": "a measured one from the Crystallography Open Database"}, "measured": ["The measured thermal conductivity of the lattice is 3.9 W/(m K), at 323 K, on a polycrystal (quoted by Chong et al., RSC Advances, 2024).", "Defects scatter too, so a real sample's value tends to lie below a perfect crystal's."], "ground_state": {"method": "r²SCAN", "program": "our DFT code", "energy_above_hull_meV_per_atom": 0, "magnetic_order_without_4f_moments": "none"}, "notes_on_the_results": {"notes": ["The direction of the lowest principal value lies 15° from the normal to a and b.", "The conductivity would be 16% higher without four-phonon scattering, and unchanged in the relaxation-time approximation.", "Our own correction for the longest sound waves, which phono3py's mesh samples poorly, gives 12% of the conductivity.", "The grains' walls are taken to scatter every phonon. The conductivity in grains includes 0.50 W/(m K) of tunnelling, which was calculated again with the walls' scattering added to the modes' widths. The values by axis within one grain include tunnelling.", "Tunnelling isn't calculated again for the mean values without four-phonon scattering and with one isotope of each element, but is held at 0.50 W/(m K).", "By the fitted force constants, the lowest optical mode at Γ is 88 cm⁻¹, with 75% of its kinetic energy on Sm and 22% on O; and the lowest mode of the waves that double the cell, at q = (0, 0, 1/2), is 60 cm⁻¹, moving the atoms mostly along a, with 71% of its kinetic energy on Sm and 21% on O. A mode can be low because its atoms are heavy, so these shares needn't show which atom is held most loosely.", "A separate calculation of its harmonic spectrum, by frozen waves, found no imaginary mode at its own wavevectors."]}, "run_times": {"this_property": ["Drawing of randomly displaced supercells: 3 s on 4 vCPUs (AMD EPYC).", "Our DFT code, r²SCAN single point, 62 runs: from 7 s (96 atoms, 4 k-points) to 30 s (120 atoms, 2×2×2 k-mesh) on 16 vCPUs (AMD EPYC), summing to 14 min.", "Our DFT code, r²SCAN single point, 12 runs: from 17 s to 31 s (both of those: 72 atoms, 4 k-points) on 4 vCPUs (AMD EPYC), summing to 5.3 min.", "Our DFT code, r²SCAN DFPT permittivity and Born charges with their ground state (24 atoms, 36 k-points): 1.7 min on 16 vCPUs (AMD EPYC).", "phono3py and FourPhonon, phonon Boltzmann transport with three-phonon scattering and randomly sampled four-phonon processes, after a fit of force constants to given forces (24 atoms, 245 three-phonon q-points): 6.8 min on 16 vCPUs (AMD EPYC).", "Together these used 6.4 vCPU-hours."]}}